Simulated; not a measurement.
{"formula": "SrAg2SnSeS3", "space_group": "P1", "property": "relaxed structure and formation energy", "method": {"name": "r²SCAN+rVV10", "program": "dft"}, "notes": ["A learned potential took the relaxation's first steps, and DFT finished it. No distortion of lower symmetry was looked for, except any that an order of spins or orbitals brings, so the crystal may be unstable against one.", "The values with spin–orbit coupling rest on a further run, with no atom moved. All the others leave it out.", "The hull is built from a list of measured and predicted phases of these elements, in the same method. Most of those were relaxed by a learned potential and then loosely by DFT, which in a few left the potential's cell as it was.", "In our tests the cohesive energies of 22 transition metals missed by 0.4 eV per atom on average, and a compound carries its elements' errors in proportion.", "A label such as Ag1 counts that element's sites, in the structure's order.", "Our list of phases has no other structure of this formula, so none was compared.", "r²SCAN+rVV10 puts Cu's and Ag's filled d levels too high, so such a compound's gap is typically 0.6 to 1.1 eV too narrow, and can close."], "caution": "Some of these results are doubtful; see the notes after them.", "values": {"formation_energy_eV_per_atom": -0.855, "energy_above_hull_meV_per_atom": 29, "cohesive_energy_eV_per_atom": 3.82, "band_gap_eV": 0.41, "gap_is_direct": false, "least_direct_gap_eV": 0.98, "density_g_per_cm3": 5.12, "volume_Å3_per_atom": 24.19, "magnetic_order": "none", "formation_energy_with_spin_orbit_eV_per_atom": -0.852, "band_gap_with_spin_orbit_eV": 0.41, "least_direct_gap_with_spin_orbit_eV": 0.98, "dimensions_of_bonding": 3, "is_polar": true, "nearest_neighbours_Å": {"Sn–S": 2.4, "Ag–S": 2.46, "Sn–Se": 2.52, "Sr–S": 3.19}, "neighbours": {"Ag1": "3 S (1 at 2.50, 1 at 2.51 and 1 at 2.69 Å), 1 Se at 2.85 Å and 1 Ag at 2.97 Å [AgS₃Se, with angles of 88 to 176°]", "Ag2": "3 S (1 at 2.46, 1 at 2.76 and 1 at 2.79 Å), 1 Se at 2.57 Å and 1 Ag at 2.97 Å [AgS₃Se, with angles of 88 to 171°]", "Sr": "6 S at 3.19 to 3.30 Å and 2 Se at 3.24 and 3.29 Å [SrS₆Se₂ triangular dodecahedron]", "Sn": "3 S at 2.40 Å and 1 Se at 2.52 Å [SnS₃Se tetrahedron]", "Se": "1 Sn at 2.52 Å, 2 Ag at 2.57 and 2.85 Å and 2 Sr at 3.24 and 3.29 Å", "S1, S2 and S3": "1 Sn at 2.40 Å, 2 Ag at 2.46 to 2.79 Å and 2 Sr at 3.19 to 3.30 Å"}, "shortest_distances_of_other_pairs_Å": {"Ag–Sn": 3.72, "Ag–Sr": 3.8, "Sr–Sn": 3.88}, "lowest_mixture_of_other_formulas": [{"formula": "SrSnS3", "space_group": "Pnma", "share_of_atoms": 0.625, "formation_energy_eV_per_atom": -1.339, "structure_is_from": "the Materials Project"}, {"formula": "Ag2Se", "space_group": "P2_12_12_1", "share_of_atoms": 0.375, "formation_energy_eV_per_atom": -0.125, "structure_is_from": "the Materials Project"}], "energy_above_that_mixture_meV_per_atom": 29}, "structure": {"cell": {"a": 6.285, "b": 6.317, "c": 6.347, "alpha": 111.69, "beta": 113.09, "gamma": 103.3}, "sites": [["Ag", "1a", 0, 0, 0], ["Ag", "1a", 0.3934, 0.3636, -0.0029], ["Sr", "1a", 0.193, 0.6754, 0.5077], ["Sn", "1a", 0.6808, 0.1618, 0.4901], ["Se", "1a", 0.0678, 0.551, 0.9087], ["S", "1a", 0.3046, 0.1856, 0.489], ["S", "1a", 0.6654, 0.1482, 0.1009], ["S", "1a", 0.7125, 0.7953, 0.5051]], "relaxed_in": "r²SCAN+rVV10", "before_relaxation": {"source": "a calculated one from the Open Quantum Materials Database", "space_group": "P1", "cell": {"a": 6.398, "b": 6.434, "c": 6.442, "alpha": 110.54, "beta": 113.94, "gamma": 103.74}, "sites": [["Ag", "1a", 0, 0, 0], ["Ag", "1a", 0.3975, 0.3673, 0], ["Sr", "1a", 0.1975, 0.6831, 0.5007], ["Sn", "1a", 0.687, 0.1702, 0.49], ["Se", "1a", 0.0816, 0.5566, 0.902], ["S", "1a", 0.3078, 0.1836, 0.4825], ["S", "1a", 0.6762, 0.1658, 0.1067], ["S", "1a", 0.7158, 0.8076, 0.5125]]}}, "notes_on_the_results": {"notes": ["With a gap as narrow as this crystal's, r²SCAN+rVV10 can put the wrong valley lowest, as it does in Ge.", "Through its 1 Se and 3 S, each Ag shares edges with 4 Sr, and corners with 4 Ag (Ag–S/Se–Ag 143 to 151°) and 4 Sn. Through its 2 Se and 6 S, Sr shares edges with 8 Ag and 2 Sn, and corners with 8 Sr and 4 Sn. Through its 1 Se and 3 S, Sn shares edges with 2 Sr, and corners with 8 Ag and 4 Sr.", "The formation energy is relative to fcc Ag, fcc Sr (ferromagnetic in r²SCAN+rVV10, unlike the real metal; the moments lower that metal by about 8 meV per Sr atom), grey Sn, trigonal Se and orthorhombic S₈.", "No moments survive from a start with parallel spins.", "The band gap is indirect, from the zone-boundary point k = (0.5, 0.5, −0.5) to Γ. The least direct gap lies at the zone-boundary point k = (0.5, 0.5, −0.5). Here k is in the reciprocal axes of the conventional cell."], "on_the_method": {"known_error": "On compounds with a large volume per atom in our tests, it missed measured formation enthalpies by 0.06 eV per atom and volumes by 1.7% on average. Its competing phases and elements may have used any of our builds. Put on one zero, their energies agreed within 0.13 meV per atom in nine of ten, but about one magnetic run in fifty ended in another state."}}, "run_times": {"relaxation_and_ground_state": ["The learned potential PET-MAD, first guess at the structure, which DFT may not use (8 atoms): 10 s on 4 vCPUs (Intel Xeon).", "r²SCAN+rVV10 single point, 2 runs (8 atoms, 4×4×4 k-mesh): 17 s and 28 s (spin-polarised) on 4 vCPUs (AMD EPYC).", "r²SCAN+rVV10 single point (8 atoms, 6×6×6 k-mesh): 12 s on 16 vCPUs (AMD EPYC).", "r²SCAN+rVV10 relaxation (8 atoms, 5×5×5 k-mesh, 6 steps): 18 s on 16 vCPUs (AMD EPYC).", "r²SCAN+rVV10 single point with band energies, 2 runs (8 atoms, 5×5×5 k-mesh): 11 s (bands at 30 k-points) and 21 s (bands at 373 k-points) on 16 vCPUs (AMD EPYC).", "r²SCAN+rVV10+SOC single point with band energies (8 atoms, 4×4×4 k-mesh, bands at 14 k-points): 15 s on 16 vCPUs (AMD EPYC).", "Together these used 24 vCPU-minutes."]}}